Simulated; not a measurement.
{"formula": "Ag3Br3Cl2", "space_group": "Cm", "property": "plasma frequency and Fermi velocity", "method": {"name": "r²SCAN+rVV10", "program": "The DFT code and BoltzTraP2 26.3.1", "known_error": "In our tests on 28 metals, its plasma frequencies missed the measured ones by 13% in the median and were mostly too high, most of all in the magnets Fe and FeSn, at 1.7 and 2.6 times the measured."}, "notes": ["BoltzTraP2 interpolated the bands from 1009 irreducible k-points. The sums over the Fermi surface are at 300 K, without spin–orbit coupling. The plasma frequency is Drude's, unscreened. All electrons are taken to have one mean free path λ, which isn't calculated. Correlations that make electrons heavier are left out."], "caution": "Some of these results are doubtful; see the notes after them.", "structure": {"cell": {"a": 11.588, "b": 5.986, "c": 12.281, "beta": 90.65}, "sites": [["Ag", "2a", 0, 0, 0], ["Ag", "2a", 0.0034, 0, 0.3955], ["Ag", "2a", 0.0613, 0, 0.6962], ["Ag", "2a", 0.6006, 0, 0.198], ["Ag", "2a", 0.6634, 0, 0.8922], ["Ag", "2a", 0.6733, 0, 0.5017], ["Br", "2a", 0.0865, 0, 0.1981], ["Br", "2a", 0.1915, 0, 0.514], ["Br", "2a", 0.5768, 0, 0.6959], ["Br", "2a", 0.7847, 0, 0.0704], ["Br", "2a", 0.7912, 0, 0.3201], ["Br", "2a", 0.8753, 0, 0.8215], ["Cl", "2a", 0.1725, 0, 0.8809], ["Cl", "2a", 0.4903, 0, 0.0123], ["Cl", "2a", 0.4944, 0, 0.3799], ["Cl", "2a", 0.8884, 0, 0.5656]], "relaxed_in": "r²SCAN+rVV10", "starting_structure": "a calculated one from the Alexandria database"}, "values": {"plasma_frequency_eV": 0.42, "rms_fermi_velocity_1e5_m_per_s": 1.31, "resistivity_times_mean_free_path_1e-16_ohm_m2": 413, "lowest_plasma_frequency_eV": 0.15, "highest_plasma_frequency_eV": 0.67, "resistivity_times_mean_free_path_along_best_axis_1e-16_ohm_m2": 175, "resistivity_times_mean_free_path_along_worst_axis_1e-16_ohm_m2": null}, "ground_state": {"method": "r²SCAN+rVV10", "program": "dft", "energy_above_hull_meV_per_atom": 38, "magnetic_order": "none"}, "notes_on_the_results": {"notes": ["The plasma frequency is 0.67 eV along c, 0.24 along b and 0.15 along a, with a root mean square of 0.42. On their own k-mesh, these sums have 0.10 states per eV and atom at the Fermi level.", "The resistivity times λ is 175 × 10⁻¹⁶ Ω m² along c, 885 along b and 2400 along a, with a harmonic mean of 413. A product of over 999 isn't given as a value, since it is only rough, and the k-mesh's noise can make it far too low.", "A plasma frequency under 0.2 eV may be mostly the k-mesh's noise.", "In this method it has few carriers, whose number rests on a slight overlap of the bands, so these figures are only rough.", "The remaining notes are on the crystal's structure and ground state.", "The crystal's relaxation moved far from the starting structure.", "The ground state's bands, in r²SCAN+rVV10, touch or overlap only slightly, and that functional can close a real gap."]}, "run_times": {"this_property": ["r²SCAN+rVV10 single point with band energies, 8 runs (16 atoms, 120 k-points): from 24 s (bands at 53 k-points) to 84 s (bands at 505 k-points) on 16 vCPUs (Intel Xeon), summing to 8.3 min.", "BoltzTraP2, band interpolation and Boltzmann transport, 4 runs (16 atoms, 6 bands): from 2 s (53 irreducible k-points) to 5 s (1,009 irreducible k-points) on 4 vCPUs (Intel Xeon), summing to 13 s.", "Together these used 2.2 vCPU-hours."]}}